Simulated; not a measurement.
{"formula": "C10H10ClN3O2S", "space_group": "P-1", "property": "orbital make-up of the electronic states", "method": {"name": "r²SCAN+rVV10, with Löwdin's projections of the states", "program": "our DFT code", "known_error": "In our tests on 61 crystals, our DFT code and VASP agreed within 0.05 eV on a centre and 1 point on a share nine times in ten, but another choice of orbitals often changes a share by 10 to 60% of itself, and typically moves a centre by 0.1 eV, or by 0.3 for an early metal's d and 0.7 for a metal's p."}, "notes": ["Our DFT code projects the states on free atoms' orbitals, made orthogonal by Löwdin's method, and our own script averages over energy, so counts and shares are approximate.", "A shell's centre is the mean energy of the middle 80% of its filled states, over all its element's atoms, and its marks are the means around their 10% and 90% points. Its count includes its share of the bonds, so a formally empty shell has one too.", "Energies are from the valence-band top, and states are counted down to −12 eV. A shell may have gaps between its marks, so its centre is a mean and needn't be a level. Weight in a distant band can pull a mark far out, and the centre too.", "The shares of the highest filled and the lowest empty state are means over any states that are degenerate with them. Those within 0.3 eV can differ, since a flatter band nearby can outweigh that state.", "The rest of the states lies in shells that aren't named, such as most elements' outer s, or in no orbital, as between the atoms."], "caution": "Some of these results are doubtful; see the notes after them.", "structure": {"cell": {"a": 4.941, "b": 9.318, "c": 12.421, "alpha": 80.92, "beta": 80.25, "gamma": 81.87}, "sites": [["C", "2i", 0.0011, 0.0604, 0.1605], ["C", "2i", 0.0515, 0.8679, 0.7473], ["C", "2i", 0.1174, 0.0942, 0.3354], ["C", "2i", 0.2255, 0.2871, 0.724], ["C", "2i", 0.2259, 0.9509, 0.1535], ["C", "2i", 0.3394, 0.9837, 0.3326], ["C", "2i", 0.373, 0.3825, 0.628], ["C", "2i", 0.4232, 0.3312, 0.0829], ["C", "2i", 0.3873, 0.9137, 0.2402], ["C", "2i", 0.4608, 0.2194, 0.8935], ["H", "2i", 0.0752, 0.3528, 0.7767], ["H", "2i", 0.1234, 0.9115, 0.9056], ["H", "2i", 0.1124, 0.2171, 0.6894], ["H", "2i", 0.2205, 0.7811, 0.7374], ["H", "2i", 0.2228, 0.4565, 0.5849], ["H", "2i", 0.3117, 0.4137, 0.1323], ["H", "2i", 0.4164, 0.2227, 0.1299], ["H", "2i", 0.3641, 0.6459, 0.944], ["H", "2i", 0.4626, 0.958, 0.3987], ["H", "2i", 0.5106, 0.3186, 0.5705], ["O", "2i", 0.1302, 0.7263, 0.5674], ["O", "2i", 0.202, 0.135, 0.5042], ["N", "2i", 0.0593, 0.1727, 0.4297], ["N", "2i", 0.3256, 0.8662, 0.0714], ["N", "2i", 0.413, 0.1967, 0.7921], ["S", "2i", 0.2459, 0.3462, 0.9658], ["Cl", "2i", 0.4114, 0.5049, 0.3266]], "relaxed_in": "r²SCAN+rVV10", "starting_structure": "a measured one from the Crystallography Open Database"}, "values": {"filled_shells": {"C 2p": {"electrons_per_atom": 2.8, "centre_eV": -5.44, "lower_mark_eV": -9.6, "upper_mark_eV": -1.6}, "H 1s": {"electrons_per_atom": 0.7, "centre_eV": -5.99, "lower_mark_eV": -10.4, "upper_mark_eV": -3.2}, "O 2p": {"electrons_per_atom": 4.4, "centre_eV": -3.81, "lower_mark_eV": -8.6, "upper_mark_eV": -1.5}, "N 2p": {"electrons_per_atom": 2.9, "centre_eV": -5.55, "lower_mark_eV": -9.8, "upper_mark_eV": -1.1}, "S 3p": {"electrons_per_atom": 3.8, "centre_eV": -3.15, "lower_mark_eV": -6.7, "upper_mark_eV": -0.2}, "Cl 3p": {"electrons_per_atom": 5.2, "centre_eV": -2.81, "lower_mark_eV": -5.9, "upper_mark_eV": -1.7}}, "shares_within_0.3_eV_of_the_valence_band_top_percent": {"S 3p": 42, "C 2p": 36, "N 2p": 13, "O 2p": 4, "H 1s": 3, "the rest": 1}, "shares_within_0.3_eV_of_the_conduction_band_bottom_percent": {"O 2p": 39, "C 2p": 28, "N 2p": 27, "S 3p": 2, "H 1s": 1, "the rest": 3}, "shares_of_the_highest_filled_state_percent": {"S 3p": 47, "C 2p": 30, "N 2p": 13, "O 2p": 5, "H 1s": 3, "the rest": 1}, "shares_of_the_lowest_empty_state_percent": {"O 2p": 40, "C 2p": 27, "N 2p": 26, "S 3p": 2, "H 1s": 1, "the rest": 4}}, "ground_state": {"method": "r²SCAN+rVV10", "program": "our DFT code", "energy_above_hull_meV_per_atom": 357, "magnetic_order": "none"}, "notes_on_the_results": {"notes": ["What a shell has below the lowest energy that is counted, as in the 2s bands of N, O and F, is left out, so its count can be short. That limit may run through a band here, so the marks and centres of H 1s may depend on it.", "The remaining notes are on the crystal's structure and ground state.", "Its volume ends 7% smaller and its cell's b ends 9% shorter than in the measured structure from which it began. The calculation leaves out thermal and zero-point expansion.", "In our tests on crystals of molecules, so narrow a gap in r²SCAN+rVV10 was typically 25 to 40% narrower than HSE06's, which may itself be too narrow."]}, "run_times": {"this_property": ["Our DFT code, r²SCAN+rVV10 single point with density of states (54 atoms, 45 k-points, 360-point k-mesh for the density of states): 3.4 min on 16 vCPUs (Intel Xeon)."]}}